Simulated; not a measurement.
{"formula": "HgCdTe2", "space_group": "R3m", "property": "infrared spectrum", "method": {"name": "r²SCAN+rVV10, from the harmonic vibrations at Γ and the Born charges, with the response to a field in r²SCAN", "program": "dft", "known_error": "In our tests of r²SCAN on 200 measured infrared and Raman lines of 41 crystals, half of the frequencies were within 1.6% and nine in ten within 7%, soft ones worst, but no intensity was compared with a measurement."}, "notes": ["By symmetry, the optical modes are 3A1 + 3E, seen in both Raman and infrared spectra.", "The lines are at their harmonic, transverse frequencies. Stability away from Γ wasn't calculated. Intensities are areas, averaged over directions and for a mole of the formula as it's written. A relative one has the largest as 100. Brackets give the direction of the field that is absorbed. Only the main shares of the kinetic energy are given. A line with no motion named may still stretch bonds.", "The remaining notes are on the crystal's structure and ground state.", "With spin–orbit coupling a gap in r²SCAN+rVV10 is usually too narrow, so it needn't be nearer the real one than the gap without."], "caution": "Some of these results are doubtful; see the notes after them.", "values": {"infrared_active_lines": 6, "strongest_line_cm-1": null}, "structure": {"cell": {"a": 4.615, "c": 22.559}, "sites": [["Hg", "3a", 0, 0, 0], ["Cd", "3a", 0, 0, 0.4996], ["Te", "3a", 0, 0, 0.1254], ["Te", "3a", 0, 0, 0.6249]], "relaxed_in": "r²SCAN+rVV10", "starting_structure": "a calculated one from the Materials Project"}, "ground_state": {"method": "r²SCAN+rVV10", "program": "dft", "energy_above_hull_meV_per_atom": 4, "magnetic_order": "none"}, "notes_on_the_results": {"notes": ["In r²SCAN+rVV10 the least direct gap is only 0.17 eV, which is too small for us to rely on the response to a field. So the spectrum's numbers are only as calculated, and none but the number of lines counts as a value.", "The Born charges, as means over directions and each element's atoms, are 2.93 for Hg, 2.29 for Cd and −2.61 for Te.", "The highest longitudinal wave lies at 154 cm⁻¹.", "Spin–orbit coupling closes the gap in r²SCAN+rVV10, so these values, which leave it out, may be far off.", "The remaining notes are on the crystal's structure and ground state.", "In r²SCAN+rVV10, a gap as narrow as this crystal's is often half the real one, or less."]}, "run_times": {"this_property": ["r²SCAN+rVV10 finite-difference Γ-point phonons with their ground state (4 atoms, 256 k-points): 87 s on 16 vCPUs (AMD EPYC).", "r²SCAN DFPT permittivity and Born charges with their ground state (4 atoms, 256 k-points, 864-point k-mesh for the field's response in a reduced basis): 99 s on 16 vCPUs (AMD EPYC).", "Together these used 50 vCPU-minutes."]}}